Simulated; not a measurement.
{"material": "amorphous GeO₂", "defect": "interstitial O", "method": "These results are calculated by density functional theory, in the hybrid HSE06 unless a key names another functional. The film is modelled by 6 periodic cells, with no surface, which were chosen from 11 for a low energy and a wide gap. First the learned potential PET-MAD-S 1.6 quenched them from the melt at about 60 K/ps, with springs to keep hot anions from pairing. r²SCAN then aged each by keeping whichever of over 100 local disturbances lowered it, and r²SCAN+rVV10 relaxed it to zero stress. Plain r²SCAN then relaxed its atoms once more. Each site is a random hollow of a cell. The film only relaxes about the defect, and isn't melted or annealed with it. The search can move the defect by a bond or more, and to another place at each charge. Our plane-wave PAW DFT code relaxed each charge at fixed volume and spin, first in r²SCAN (500 eV) from distorted starts and from the neighbouring charges' structures, and then in HSE06 (450 eV) from the best of those, at the k-point (¼, ¼, ¼), with Γ too for the band edges. Spin–orbit coupling and zero-point motion are left out. Charged cells have Kumagai and Oba's correction, and vertical levels that of Gake et al., both in our own code, with the film's dielectric constants from perturbation theory in r²SCAN, at Γ in one to three of its cells.", "known_error": "In our tests, mostly on vacancies, H and main-group guests in oxides and nitrides, a site's thermodynamic level in HSE06 moved by 0.05 eV in VASP at the same structures (root mean square), by 0.2 in a cell four times as large, and by 0.2 with 60% more starts, which moved a mean of six sites by 0.1. Most hardly moved, and a few by 1 eV or more. Those starts moved HSE06's vertical levels by 0.4 eV, and formation energies in both HSE06 and r²SCAN by 0.2, apart from two sites in Si₃N₄. Where we compared them, HSE06's gaps of such cells lay from about 1.5 eV under measured ones (SiO₂ and AlN) to about 1 over (Nb₂O₅), so whether a level near an edge is in a real film's gap isn't settled.", "check_against_measurements": "In HSE06, eleven vertical levels in amorphous oxides were 0.9 eV from measured absorption, photoemission and detrapping energies (root mean square), which misses our bar of 0.6, though an absorption also has the attraction that these leave out. The error in a change was 1.2 eV, against 2.1 for predicting none. HSE06's thermodynamic levels in two silicate glasses failed against redox potentials in melts: under 80% of pairs were in order, and changes were worse than predicting none. A melt compensates each charge and these cells don't, and the errors follow the defect's charge, by about 1 eV for each unit.", "definitions": "A level is the Fermi level at which two relaxed charges are equal in energy, whatever barrier lies between them. A vertical level keeps the atoms of its first charge, and has no attraction between electron and hole. Each method's edges are its own highest filled and lowest empty levels of the same cell with nothing added. They can be tail states, and they and the film's own traps can lie on the miscoordinated atoms that a fast quench leaves. U is the level at which a charge gains an electron less that at which it loses one. It is given only at sites where every carrier is on or beside the defect, so its mean needn't be the difference of the mean levels. A carrier counts as spread if under about half of it lies in a sphere of 15 atoms' volume. So small a cell can't hold a shallow, hydrogen-like state. A state with no unpaired electron is spin-restricted. Each method has its own state of each charge, which is the lowest that it found, except that one with a spread carrier has to be 0.7 eV lower to count, and one with a carrier trapped elsewhere 0.5 eV. Charges that weren't tried can be lower, as the film itself can trap further carriers. A bond is any contact within 0.45 Å of the covalent radii's sum that no third atom bridges at over 80°. Formation energies have the Fermi level at the method's own valence edge, and exchange atoms with O₂ molecules. They leave out what the glass itself gained, where undoing the defect shows a gain. An atom's spin or share is that in its Voronoi cell.", "charges_tried": ["+1", "0", "−1", "−2"], "site": "2 of 6", "place_angstrom": [0.52, 9.18, 2.85], "the_host_cells_atoms_by_number_of_bonds_in_r2scan": {"Ge": {"4": 36}, "O": {"2": 72}}, "structure_before_relaxing_made_from_the_r2scan_host": {"lattice_angstrom": [[11.994, -0.055, -0.457], [-0.064, 13.009, -0.021], [-0.457, 0.013, 11.754]], "positions_angstrom": {"Ge1": [7.3, 2.34, 7.74], "Ge2": [1.09, 11.44, 0.11], "Ge3": [5.47, 3.15, 1.85], "Ge4": [3.83, 7.28, 7.82], "Ge5": [9.53, 8.63, 2.75], "Ge6": [8.11, 8.25, 7.25], "Ge7": [3.83, 7.45, 4.79], "Ge8": [6.72, 4.62, 4.1], "Ge9": [0.98, 6.2, 7.11], "Ge10": [3.81, 0.71, 3.23], "Ge11": [1.48, 1.6, 10.77], "Ge12": [1.47, 12.85, 5.11], "Ge13": [7.43, 9.04, 10.18], "Ge14": [3.12, 9.73, 11.31], "Ge15": [3.67, 4.79, 3.41], "Ge16": [11.74, 3.31, 0.39], "Ge17": [9.01, 2.86, 5.45], "Ge18": [10.55, 12.72, -0.31], "Ge19": [7.4, 6.18, 11.47], "Ge20": [8.37, 11.04, 0.94], "Ge21": [4.8, 7.33, 10.65], "Ge22": [1.98, 1.33, 7.74], "Ge23": [4.63, 1.23, 11.28], "Ge24": [10.37, 5.74, 1.64], "Ge25": [10.98, 8.35, 5.73], "Ge26": [3.99, 10.48, 8.29], "Ge27": [5.05, 0.28, 8.36], "Ge28": [9.55, 2.2, 9.81], "Ge29": [11.16, 3.31, 3.51], "Ge30": [7.72, 5.34, 8.5], "Ge31": [1.89, 3.65, 5.6], "Ge32": [5.19, 11.58, 1.57], "Ge33": [1.78, 9.92, 6.02], "Ge34": [0.87, 13.34, 2.28], "Ge35": [10.55, 4.41, 7.74], "Ge36": [6.94, 7.78, 4.35], "O37": [7.86, 2.24, 9.4], "O38": [2.5, 1.13, 2.12], "O39": [5.7, 6.48, 11.89], "O40": [-1.41, 2.97, 9.07], "O41": [10.24, 8.97, 4.3], "O42": [6.8, 4.12, 2.42], "O43": [7.4, 3.29, 4.96], "O44": [4.49, 12.12, 3.08], "O45": [7.03, 4.07, 7.52], "O46": [4.67, 12.85, 0.51], "O47": [6.0, 2.44, 0.37], "O48": [1.86, 9.96, -0.32], "O49": [9.89, 4.22, 6.12], "O50": [8.22, 7.65, 10.91], "O51": [9.85, 2.27, 4.05], "O52": [0.22, 9.52, 6.7], "O53": [3.33, 0.41, 8.34], "O54": [7.82, 8.27, 2.91], "O55": [1.02, 1.81, 9.09], "O56": [7.39, 8.74, 5.74], "O57": [11.37, 11.22, -0.68], "O58": [2.59, 8.61, 5.21], "O59": [0.21, 3.27, 5.37], "O60": [2.58, 3.56, 4.01], "O61": [3.15, 2.06, 10.89], "O62": [9.46, 5.46, 8.6], "O63": [4.46, 10.11, 1.01], "O64": [5.26, 8.08, 3.99], "O65": [5.27, 11.62, 7.91], "O66": [11.98, 2.78, 2.06], "O67": [4.09, 4.27, 1.8], "O68": [0.99, 0.32, 6.7], "O69": [3.06, 6.42, 3.59], "O70": [5.6, 0.65, 9.97], "O71": [11.61, 5.08, 0.57], "O72": [0.65, 2.89, 11.63], "O73": [2.58, 10.77, 7.31], "O74": [4.51, 8.89, 7.85], "O75": [4.41, 6.71, 6.28], "O76": [2.59, 2.71, 6.87], "O77": [0.31, 13.44, 3.92], "O78": [5.04, 4.74, 4.51], "O79": [6.9, 11.31, 1.81], "O80": [9.74, 2.93, 11.39], "O81": [2.06, 7.32, 7.94], "O82": [3.62, 10.73, 9.97], "O83": [7.93, 9.41, 8.55], "O84": [9.83, 8.08, 7.01], "O85": [5.72, 8.79, 10.31], "O86": [9.55, 10.11, 1.82], "O87": [4.5, 6.4, 9.18], "O88": [2.08, 5.3, 6.12], "O89": [3.26, 7.99, 11.12], "O90": [7.21, 6.86, 7.81], "O91": [7.19, 5.08, 10.13], "O92": [11.65, 13.74, 0.64], "O93": [10.46, 4.89, 3.18], "O94": [1.53, 11.14, 4.8], "O95": [1.25, 11.67, 1.85], "O96": [-2.0, 0.58, 10.39], "O97": [11.81, 6.82, 5.54], "O98": [8.61, 1.74, 6.73], "O99": [5.07, 1.9, 3.04], "O100": [8.75, 5.49, 1.02], "O101": [12.15, 5.08, 7.77], "O102": [1.73, 12.87, -0.7], "O103": [9.11, 12.6, 0.67], "O104": [3.1, 0.61, 4.83], "O105": [7.48, 6.12, 4.56], "O106": [7.74, 10.5, 11.05], "O107": [5.89, 1.41, 7.34], "O108": [10.54, 7.45, 1.95], "O109": [0.52, 9.18, 2.85]}}, "gap_in_hse06_ev": 5.3, "gap_in_r2scan_ev": 4.03, "levels": [{"charges": "+1/0", "above_valence_edge_in_hse06_ev": 1.66, "below_conduction_edge_in_hse06_ev": 3.64, "above_valence_edge_in_r2scan_ev": 0.78}, {"charges": "0/−1", "above_valence_edge_in_hse06_ev": 3.41, "below_conduction_edge_in_hse06_ev": 1.89, "above_valence_edge_in_r2scan_ev": 2.42}, {"charges": "−1/−2", "above_valence_edge_in_hse06_ev": 2.84, "below_conduction_edge_in_hse06_ev": 2.46, "above_valence_edge_in_r2scan_ev": 1.89}, {"charges": "0/−2", "above_valence_edge_in_hse06_ev": 3.13, "below_conduction_edge_in_hse06_ev": 2.18, "above_valence_edge_in_r2scan_ev": 2.15}], "vertical_levels": [{"from_charge": "+1", "to_charge": "0", "above_valence_edge_in_hse06_ev": 3.87, "below_conduction_edge_in_hse06_ev": 1.44}, {"from_charge": "−1", "to_charge": "0", "above_valence_edge_in_hse06_ev": 0.68, "below_conduction_edge_in_hse06_ev": 4.62}, {"from_charge": "−1", "to_charge": "−2", "above_valence_edge_in_hse06_ev": 5.34, "below_conduction_edge_in_hse06_ev": -0.04, "notes_on_hse06": ["Here it lies within the conduction band."]}], "u_by_charge_in_hse06_ev": {"0": 1.75, "−1": -0.57}, "states_in_hse06": [{"charge": "+1", "unpaired_electrons": 1, "carriers": "on or beside the defect", "lowest_of_the_charges_tried_at_fermi_levels": "below 1.66 eV", "formation_energy_in_hse06_ev": -0.46, "formation_energy_in_r2scan_ev": 0.31, "correction_included_in_hse06_ev": 0.31, "bonds_of_the_added_O": "O at 1.29, Ge at 1.93 Å", "O_atoms_that_moved_over_1.2_angstrom_and_may_have_moved_the_defect": 1, "new_bonds_between_anions": ["O58–O109 at 1.29 Å"], "atoms_with_most_spin": [{"atom": "O58", "spin": 0.56, "from_the_added_atom_angstrom": 1.3, "bonds": "O at 1.29, Ge at 2.04 Å"}, {"atom": "O109", "spin": 0.42}], "other_minima": [{"uncorrected_energy_over_this_in_hse06_ev": 0.11, "unpaired_electrons": 1}], "unpaired_electrons_tried_in_either_method": [1, 3], "starts": {"HSE06": 2, "r²SCAN": 29}, "largest_force_ev_per_angstrom": 0.035, "relaxed_positions_of_atoms_that_moved_over_0.15_angstrom": {"Ge5": [9.68, 8.73, 2.71], "Ge7": [4.17, 7.03, 4.67], "Ge14": [3.17, 9.71, 11.47], "Ge15": [3.56, 4.75, 3.26], "Ge17": [8.89, 2.92, 5.38], "Ge26": [3.92, 10.47, 8.46], "Ge33": [1.42, 10.22, 6.48], "Ge36": [7.12, 7.81, 4.28], "O43": [7.26, 3.38, 4.93], "O51": [9.74, 2.4, 3.95], "O52": [-0.13, 9.71, 6.97], "O54": [7.98, 8.33, 2.87], "O58": [3.18, 8.8, 4.89], "O63": [4.47, 10.11, 1.18], "O64": [5.43, 7.92, 3.88], "O65": [5.11, 11.6, 7.89], "O73": [2.3, 10.77, 7.83], "O74": [4.33, 8.92, 7.82], "O78": [5.0, 5.15, 4.3], "O82": [3.79, 10.69, 10.17], "O84": [9.71, 7.9, 6.96], "O88": [1.98, 5.36, 6.02], "O89": [3.32, 7.98, 11.27], "O93": [10.56, 5.01, 3.17], "O94": [1.53, 11.22, 5.09], "O97": [11.88, 7.03, 5.55], "O109": [2.21, 8.62, 5.73]}}, {"charge": "0", "unpaired_electrons": 0, "carriers": "on or beside the defect", "lowest_of_the_charges_tried_at_fermi_levels": "above 1.66 eV and below 3.13 eV", "formation_energy_in_hse06_ev": 1.21, "formation_energy_in_r2scan_ev": 1.09, "bonds_of_the_added_O": "O at 1.44, Ge at 1.78 Å", "O_atoms_that_moved_over_1.2_angstrom_and_may_have_moved_the_defect": 1, "new_bonds_between_anions": ["O58–O109 at 1.44 Å"], "other_minima": [{"uncorrected_energy_over_this_in_hse06_ev": 1.66, "unpaired_electrons": 0}], "unpaired_electrons_tried_in_either_method": [0, 2], "starts": {"HSE06": 2, "r²SCAN": 32}, "largest_force_ev_per_angstrom": 0.018, "relaxed_positions_of_atoms_that_moved_over_0.15_angstrom": {"Ge6": [7.95, 8.25, 7.25], "Ge7": [3.97, 7.43, 4.61], "Ge12": [1.41, 12.98, 5.16], "Ge22": [1.96, 1.48, 7.78], "Ge25": [10.85, 8.44, 5.85], "Ge26": [3.87, 10.53, 8.39], "Ge33": [1.43, 10.15, 6.38], "Ge36": [7.07, 7.69, 4.28], "O52": [-0.12, 9.71, 7.01], "O54": [7.98, 8.22, 2.9], "O58": [3.11, 8.98, 4.72], "O64": [5.43, 7.82, 3.75], "O65": [5.12, 11.64, 7.89], "O68": [0.95, 0.53, 6.73], "O73": [2.32, 10.88, 7.66], "O74": [4.34, 8.97, 7.84], "O75": [4.32, 6.81, 6.22], "O76": [2.55, 2.87, 6.91], "O83": [7.77, 9.44, 8.51], "O84": [9.65, 8.05, 7.03], "O88": [1.96, 5.41, 6.01], "O94": [1.35, 11.26, 5.06], "O97": [11.73, 6.95, 5.66], "O109": [2.07, 8.65, 5.66]}}, {"charge": "−1", "unpaired_electrons": 1, "carriers": "on or beside the defect", "formation_energy_in_hse06_ev": 4.62, "formation_energy_in_r2scan_ev": 3.51, "correction_included_in_hse06_ev": 0.19, "bonds_of_the_added_O": "Ge at 1.79 Å", "O_atoms_that_moved_over_1.2_angstrom_and_may_have_moved_the_defect": 1, "atoms_with_most_spin": [{"atom": "O109", "spin": 0.95}], "other_minima": [{"uncorrected_energy_over_this_in_hse06_ev": 0.4, "unpaired_electrons": 1}], "unpaired_electrons_tried_in_either_method": [1], "starts": {"HSE06": 2, "r²SCAN": 32}, "largest_force_ev_per_angstrom": 0.016, "relaxed_positions_of_atoms_that_moved_over_0.15_angstrom": {"Ge1": [7.53, 2.01, 7.64], "Ge2": [0.69, 10.5, 1.22], "Ge3": [5.54, 3.1, 1.99], "Ge5": [9.48, 8.81, 2.76], "Ge6": [8.07, 8.08, 7.24], "Ge10": [4.06, 0.73, 3.37], "Ge11": [1.53, 1.97, 10.88], "Ge12": [1.63, 12.94, 5.01], "Ge13": [7.34, 8.89, 10.17], "Ge14": [2.82, 9.52, 11.5], "Ge16": [11.81, 3.67, 0.15], "Ge17": [9.12, 2.86, 5.29], "Ge18": [10.73, 12.65, -0.1], "Ge19": [7.31, 5.99, 11.39], "Ge24": [10.29, 5.88, 1.56], "Ge26": [3.76, 10.43, 8.49], "Ge28": [9.84, 1.95, 9.73], "Ge29": [11.25, 3.39, 3.27], "Ge30": [7.75, 5.07, 8.48], "Ge32": [5.11, 11.59, 1.38], "Ge34": [1.22, 13.47, 1.95], "Ge35": [10.61, 4.25, 7.71], "O37": [8.18, 1.77, 9.24], "O38": [2.92, 1.21, 2.15], "O39": [5.65, 6.33, 11.86], "O40": [-1.26, 2.72, 8.86], "O43": [7.52, 3.41, 4.94], "O44": [4.74, 12.2, 2.96], "O45": [7.13, 3.72, 7.58], "O46": [4.65, 12.71, 0.13], "O47": [6.04, 2.27, 0.57], "O48": [1.61, 9.45, 0.17], "O50": [8.1, 7.4, 10.71], "O51": [9.91, 2.39, 3.81], "O53": [3.43, 0.46, 8.19], "O54": [7.75, 8.48, 2.91], "O55": [1.12, 1.59, 9.22], "O57": [11.38, 11.02, -0.24], "O59": [0.23, 3.36, 5.17], "O60": [2.77, 3.54, 4.15], "O61": [3.25, 2.27, 10.88], "O62": [9.49, 5.15, 8.68], "O63": [4.28, 10.1, 1.04], "O65": [5.15, 11.5, 8.45], "O66": [12.1, 3.04, 1.78], "O70": [5.6, 1.01, 9.89], "O71": [11.49, 5.38, 0.38], "O72": [0.75, 3.49, 11.35], "O74": [4.37, 8.89, 8.02], "O76": [2.44, 2.82, 6.98], "O77": [0.82, 13.74, 3.73], "O78": [5.17, 4.9, 4.52], "O79": [6.8, 11.24, 1.48], "O80": [9.95, 2.95, 11.17], "O82": [2.98, 10.45, 10.04], "O83": [7.71, 9.2, 8.51], "O85": [5.63, 8.76, 10.48], "O86": [9.46, 10.34, 1.95], "O89": [3.19, 7.82, 11.31], "O90": [7.32, 6.54, 7.66], "O91": [7.12, 4.85, 10.08], "O92": [11.42, 13.45, 1.26], "O93": [10.56, 5.0, 3.04], "O95": [1.67, 11.73, 1.93], "O96": [-1.56, 0.43, 10.54], "O98": [8.76, 1.6, 6.44], "O99": [5.3, 1.97, 3.32], "O102": [1.36, 13.71, 0.11], "O103": [9.03, 12.6, 0.34], "O104": [3.39, 0.44, 4.96], "O105": [7.58, 6.23, 4.39], "O106": [7.95, 10.23, 11.04], "O107": [6.19, 0.96, 7.26], "O108": [10.31, 7.6, 1.82], "O109": [0.19, 9.49, 2.62]}}, {"charge": "−2", "unpaired_electrons": 0, "lowest_of_the_charges_tried_at_fermi_levels": "above 3.13 eV", "formation_energy_in_hse06_ev": 7.46, "formation_energy_in_r2scan_ev": 5.39, "correction_included_in_hse06_ev": 0.9, "bonds_of_the_added_O": "Ge at 1.73, Ge at 1.87 Å", "unpaired_electrons_tried_in_either_method": [0], "starts": {"HSE06": 2, "r²SCAN": 18}, "largest_force_ev_per_angstrom": 0.023, "relaxed_positions_of_atoms_that_moved_over_0.15_angstrom": {"Ge1": [7.52, 1.9, 7.61], "Ge2": [0.45, 10.33, 1.47], "Ge3": [5.49, 3.14, 2.01], "Ge5": [9.89, 8.98, 2.59], "Ge6": [8.1, 8.01, 7.2], "Ge7": [3.97, 7.58, 4.85], "Ge8": [6.88, 4.8, 4.0], "Ge10": [4.0, 0.74, 3.34], "Ge11": [1.46, 1.83, 10.88], "Ge12": [1.58, 12.92, 4.99], "Ge13": [7.31, 8.79, 10.17], "Ge14": [2.65, 9.45, 11.68], "Ge15": [3.79, 4.9, 3.53], "Ge16": [11.72, 3.58, 0.12], "Ge17": [9.09, 2.88, 5.27], "Ge18": [10.73, 12.55, -0.18], "Ge19": [7.24, 5.87, 11.32], "Ge20": [8.34, 11.07, 0.73], "Ge21": [4.67, 7.27, 10.79], "Ge24": [10.21, 5.86, 1.44], "Ge26": [3.61, 10.42, 8.66], "Ge28": [9.85, 1.85, 9.68], "Ge29": [11.22, 3.44, 3.23], "Ge30": [7.71, 4.99, 8.44], "Ge32": [5.05, 11.61, 1.33], "Ge34": [1.15, 13.34, 1.93], "Ge35": [10.6, 4.21, 7.73], "Ge36": [7.15, 7.99, 4.15], "O37": [8.2, 1.6, 9.17], "O38": [2.82, 1.16, 2.14], "O39": [5.62, 6.27, 11.86], "O40": [-1.27, 2.65, 8.82], "O41": [10.07, 8.71, 4.34], "O43": [7.53, 3.51, 4.92], "O44": [4.73, 12.24, 2.92], "O45": [7.1, 3.61, 7.56], "O46": [4.55, 12.72, 0.08], "O47": [5.95, 2.3, 0.58], "O48": [1.51, 9.25, 0.54], "O50": [8.02, 7.25, 10.58], "O51": [9.9, 2.43, 3.8], "O53": [3.42, 0.46, 8.08], "O54": [7.99, 8.68, 2.83], "O55": [1.09, 1.47, 9.21], "O57": [11.37, 10.92, -0.23], "O58": [2.75, 8.76, 5.3], "O59": [0.23, 3.44, 5.11], "O60": [2.81, 3.61, 4.17], "O61": [3.16, 2.26, 10.87], "O62": [9.43, 5.03, 8.73], "O63": [4.22, 10.11, 1.09], "O65": [5.01, 11.48, 8.71], "O66": [12.03, 3.0, 1.76], "O69": [3.14, 6.51, 3.71], "O70": [5.53, 1.1, 9.88], "O71": [11.44, 5.3, 0.3], "O72": [0.66, 3.34, 11.33], "O74": [4.3, 8.92, 8.14], "O75": [4.41, 6.83, 6.39], "O76": [2.36, 2.8, 6.98], "O77": [0.72, 13.67, 3.71], "O78": [5.23, 4.99, 4.52], "O79": [6.74, 11.33, 1.3], "O80": [9.87, 2.85, 11.12], "O82": [2.74, 10.33, 10.16], "O83": [7.65, 9.1, 8.49], "O85": [5.6, 8.74, 10.54], "O86": [9.42, 10.58, 1.97], "O89": [3.15, 7.78, 11.43], "O90": [7.37, 6.44, 7.53], "O91": [6.97, 4.78, 10.0], "O92": [11.38, 13.43, 1.16], "O93": [10.53, 5.04, 2.96], "O95": [1.52, 11.6, 2.0], "O96": [-1.47, 0.35, 10.47], "O98": [8.7, 1.57, 6.35], "O99": [5.22, 2.0, 3.31], "O100": [8.71, 5.21, 0.8], "O102": [1.4, 13.52, 0.08], "O103": [8.99, 12.56, 0.1], "O104": [3.33, 0.48, 4.93], "O105": [7.69, 6.3, 4.21], "O106": [8.0, 10.05, 11.08], "O107": [6.2, 0.8, 7.28], "O108": [10.06, 7.55, 1.53], "O109": [-0.31, 9.46, 2.75]}}]}